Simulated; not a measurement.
{"formula": "C12H16OSi", "space_group": "P2_1", "property": "effective masses", "method": {"name": "r²SCAN+rVV10 without spin–orbit coupling or phonons, as the bare bands' conductivity masses, averaged over each edge's carriers at 300 K", "program": "The DFT code and BoltzTraP2 26.3.1"}, "notes": ["A carrier's mass is the harmonic mean over directions.", "The distance to the next band is the least at one k-point, among the states within 0.1 eV of the edge.", "A density-of-states mass gives the effective density of states at 300 K, and can lie under the conductivity mass where a band isn't parabolic.", "Values are capped at 50 mₑ. A heavier mass is only rough, and the interpolation's noise can make it far too light.", "Coordinates of k are in the reciprocal axes of the conventional cell.", "The remaining notes are on the crystal's structure and ground state.", "In a crystal of molecules, the gap in r²SCAN+rVV10 was typically 35 to 45% narrower than by G₀W₀ in our tests."], "values": {"electron_mass_mₑ": 7.3, "electron_masses_by_direction_mₑ": {"along b": 3.6, "at 2° from the normal to the bc plane": 11, "at 2° from c": 24}, "electron_density_of_states_mass_mₑ": 5.1, "effective_density_of_conduction_states_at_300_K_per_cm3": 2.9e+20, "conduction_bottom_at": "Γ", "distance_to_the_next_conduction_band_eV": 0.06, "hole_mass_mₑ": 13, "hole_masses_by_direction_mₑ": {"along a": 5.8, "along b": 19, "normal to the ab plane": "over 50"}, "hole_density_of_states_mass_mₑ": 10, "effective_density_of_valence_states_at_300_K_per_cm3": 8.5e+20, "valence_top_at": "zone-boundary point k = (0, 0, 0.5)", "distance_to_the_next_valence_band_eV": 0.0}, "structure": {"cell": {"a": 5.914, "b": 7.327, "c": 12.732, "beta": 101.99}, "sites": [["H", "2a", -0.0026, 0, 0.12], ["H", "2a", -0.0069, 0.4492, 0.6976], ["H", "2a", -0.021, 0.7503, 0.6471], ["H", "2a", 0.0012, 0.8832, 0.5338], ["H", "2a", 0.1129, 0.6588, 0.5458], ["H", "2a", 0.1877, 0.3333, 0.0291], ["H", "2a", 0.1744, 0.226, 0.6159], ["H", "2a", 0.2774, 0.2359, 0.2182], ["H", "2a", 0.3157, 0.5465, 0.402], ["H", "2a", 0.3557, 0.0343, 0.0238], ["H", "2a", 0.2966, 0.6802, 0.2223], ["H", "2a", 0.2883, 0.7233, 0.0197], ["H", "2a", 0.4333, 0.3755, 0.4954], ["H", "2a", 0.4212, 0.071, 0.3105], ["H", "2a", 0.4092, 0.0763, 0.5127], ["H", "2a", 0.4636, 0.6303, 0.8013], ["Si", "2a", 0.3777, 0.8692, 0.6622], ["C", "2a", 0.0937, 0.3776, 0.8638], ["C", "2a", 0.0888, 0.3467, 0.7505], ["C", "2a", 0.0897, 0.7821, 0.5908], ["C", "2a", 0.1994, 0.2818, 0.9505], ["C", "2a", 0.1917, 0.2159, 0.7024], ["C", "2a", 0.2341, -0.0019, 0.8516], ["C", "2a", 0.3428, 0.1106, 0.9492], ["C", "2a", 0.3392, 0.0604, 0.7584], ["C", "2a", 0.4349, 0.6421, 0.1826], ["C", "2a", 0.4468, 0.185, 0.2588], ["C", "2a", 0.4756, 0.4767, 0.4395], ["C", "2a", 0.4305, 0.6656, 0.0778], ["O", "2a", 0.0885, 0.8809, 0.8489]], "relaxed_in": "r²SCAN+rVV10", "starting_structure": "a measured one from the Crystallography Open Database"}, "ground_state": {"method": "r²SCAN+rVV10", "program": "dft", "energy_above_hull_meV_per_atom": 248, "magnetic_order": "none"}, "notes_on_the_results": {"notes": ["The valence band comes within 0.02 eV of its top at Γ too.", "Holes, whose edge lies at the zone-boundary point k = (0, 0, 0.5): 5.81 mₑ along a, 19.3 along b and 150 normal to the ab plane, with a harmonic mean of 13.0. Their band comes within 0.02 eV of that edge at Γ, where the gap counts as direct. Their density-of-states mass, with all bands and valleys, is 10.5 mₑ. At the edge's own wavevector, the next band lies 0.05 eV lower. Among the states within 0.1 eV of the edge, that vertical distance falls to zero.", "The remaining notes are on the crystal's structure and ground state.", "Its volume ends 7% smaller than in the measured structure from which it began. The calculation leaves out thermal and zero-point expansion."], "on_the_method": {"known_error": "We have no test on crystals of molecules or on bands as narrow as its electrons' and holes', whose masses depend strongly on the functional, and whose real carriers often hop as small polarons."}}, "run_times": {"this_property": ["r²SCAN+rVV10 single point with band energies, 5 runs (60 atoms, 24 k-points): from 12 s (bands at 1 k-point) to 1.8 min (bands at 320 k-points) on 16 vCPUs (Intel Xeon), summing to 5.0 min.", "BoltzTraP2, band interpolation and Boltzmann transport (60 atoms, 4 bands, 197 irreducible k-points): 2 s on 4 vCPUs (AMD EPYC).", "Together these used 81 vCPU-minutes."]}}